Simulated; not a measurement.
{"formula": "Ca2SnGeN4", "space_group": "Pmn2_1", "property": "refractive index and optical absorption", "method": {"name": "r²SCAN by independent particles, moved to HSE06's gap, without excitons, local fields, phonons or spin–orbit coupling", "program": "dft", "known_error": "In our tests on 54 crystals with direct gaps over 1.2 eV, it missed the refractive index measured below the gap by 3% on average, while Abbe numbers were about a quarter too high, and absorption near the edge was often only half the measured."}, "notes": ["The onsets share the error of HSE06's gap. In our tests on 150 semiconductors to which it gave 1 to 4 eV, HSE06 missed the measured gap by 0.3 eV on average, and was up to about 1 eV too narrow in ionic ones.", "The remaining notes are on the crystal's structure and ground state.", "The gap in r²SCAN is typically 20 to 30% too narrow, by our tests."], "values": {"refractive_index_at_long_wavelengths": 2.27, "electronic_permittivity": 5.15, "refractive_index_at_589_nm": 2.42, "refractive_index_at_589_nm_by_polarisation": {"along a": 2.54, "along b": 2.34, "along c": 2.37}, "birefringence_at_long_wavelengths": 0.13, "birefringence_at_589_nm": 0.199, "abbe_number": null, "onset_of_direct_absorption_at_1_per_μm_eV": 2.4, "onset_above_band_gap_eV": 0.29, "onset_of_direct_absorption_at_10_per_μm_eV": 3.4, "direct_absorption_at_589_nm_per_μm": 0, "efficiency_of_an_ideal_solar_cell_0.5_μm_thick_by_direct_absorption_percent": 13.0}, "structure": {"cell": {"a": 6.753, "b": 6.608, "c": 5.441}, "sites": [["Ca", "4b", 0.2484, 0.1703, 0], ["Sn", "2a", 0, 0.3564, 0.4799], ["Ge", "2a", 0, 0.6546, 0.9745], ["N", "2a", 0, 0.3951, 0.1025], ["N", "2a", 0, 0.6341, 0.6358], ["N", "4b", 0.234, 0.8088, 0.053]], "relaxed_in": "r²SCAN", "starting_structure": "a calculated one from the Alexandria database"}, "ground_state": {"method": "r²SCAN", "program": "dft", "energy_above_hull_meV_per_atom": 96, "magnetic_order": "none"}, "notes_on_the_results": {"notes": ["Every transition is moved up by 0.83 eV, which makes the least direct gap 2.15 eV, as in HSE06. The band gap in HSE06 is 2.10 eV, and without phonons nothing is absorbed between the two.", "The transition across r²SCAN's least direct gap, at Γ, is forbidden or nearly so: its Kane energy 2|p|²/m is under 0.01 eV. The first transition at that point whose mean Kane energy is 1 eV or more lies 0.15 eV higher.", "Some polarisation reaches 1 per μm at 2.32 eV, and at 2.89 eV all of them do, a spread of 0.58 eV. By axis, it is first reached at 2.44 eV along a, 2.89 eV along b and 2.32 eV along c.", "Up to 9 eV, the mean ε₂, smoothed by 0.1 eV, has peaks of 6.2 at 6.2 eV and 6.5 at 7.5 eV.", "The mean index rises by 0.1650 from 656 to 486 nm, for an Abbe number of 8.6, which doesn't count, since the crystal absorbs at or near those wavelengths.", "Sunlight (AM1.5G) offers 12.4 mA/cm² above the band gap of 2.10 eV, of which a film 500 nm thick on a mirror, with no reflection at its front, absorbs 7.9. With only the radiative loss of a perfect absorber with that gap, a film's efficiency would be 13.0%."]}, "run_times": {"this_property": ["HSE06 single point with band energies (16 atoms, 64 k-points, bands at 1 k-point): 39 s on 16 vCPUs (AMD EPYC).", "r²SCAN single point with independent-particle optics, 2 runs (16 atoms, 72 k-points): 27 s (1 k-point for the optics, 42 empty bands) and 7.5 min (71 empty bands, k·p interpolation between the k-points) on 4 vCPUs (AMD EPYC).", "Together these used 42 vCPU-minutes."]}}